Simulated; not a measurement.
{"formula": "Mg2Pb", "space_group": "Fm-3m", "property": "the gap's shift by zero-point motion and by warming, and its slope", "method": {"name": "the gap with temperature, starting from the crystal as relaxed in r²SCAN", "program": "VASP 6.6.1; our DFT code; the learned potential PET-OMAD; the learned potential PET-MAD", "settings": {"functional": "r2SCAN"}, "run_in": "r²SCAN", "by_quantity": ["band gap: r²SCAN's gap plus its shift to 300 K, by r²SCAN's harmonic phonons, and in part a learned potential's expansion of a structure that it relaxed and DFT didn't", "slope of the gap with temperature, zero-point shift of the gap: r²SCAN's harmonic phonons, and in part a learned potential's expansion of a structure that it relaxed and DFT didn't"], "in_general": "Second-order perturbation theory (Allen, Heine and Cardona, non-adiabatic) shifts the ground state's band edges by PBEsol's or r²SCAN's harmonic phonons, corrected for long polar waves. Thermal expansion comes from a learned potential, which relaxes the crystal itself, and its effect from the ground state's method. Anharmonicity, spin–orbit coupling and excitons are omitted. PBE's zero-point shifts mostly lie within 25% of measured ones (Miglio and others, 2020), and slopes are usually too gentle. A run that names no functional takes r²SCAN where the tool allows that for the crystal, and otherwise PBEsol. In our tests on 15 crystals, r²SCAN's zero-point shifts were 40% over measured ones at the median. PBEsol's shifts are ABINIT's or Quantum ESPRESSO 7.5's, with our own pseudopotentials. r²SCAN's are VASP's, from displaced supercells. Our scripts join the sums and work out α, the expansion, supercells' force constants and, outside ABINIT, the longest waves."}, "structure": {"cell": {"a": 6.828}, "sites": [["Mg", "8c", 0.25, 0.25, 0.25], ["Pb", "4a", 0, 0, 0]], "relaxed_in": "r²SCAN", "starting_structure": "a measured one from the Crystallography Open Database"}, "values": {"zero-point_shift_of_the_gap_with_r²SCAN's_phonons_in_meV": -28, "shift_of_the_gap_at_300_K_from_the_static_crystal's_with_r²SCAN's_phonons_in_meV": -99, "change_of_the_gap_with_temperature_near_300_K_with_r²SCAN's_phonons_in_meV/K": -0.348, "change_of_the_gap_with_temperature_near_300_K_at_a_fixed_lattice_with_r²SCAN's_phonons_in_meV/K": -0.201, "zero-point_shift_of_the_gap_at_a_fixed_lattice_with_r²SCAN's_phonons_in_meV": -10, "shift_of_the_gap_at_300_K_at_a_fixed_lattice_with_r²SCAN's_phonons_in_meV": -49, "band_gap_at_300_K_with_r²SCAN's_phonons_in_eV": 0.17, "Fröhlich_coupling_α_of_the_more_strongly_coupled_carrier_with_r²SCAN's_phonons": 0.2}, "notes_on_the_results": {"notes": ["The gap with temperature, by the non-adiabatic theory of Allen, Heine and Cardona in VASP, with r²SCAN's electrons and harmonic phonons in the ground state's own cell. Between the ground state's band edges this calculation has a gap of 0.24 eV.", "At a fixed lattice, zero-point motion moves the valence edge (at Γ) by +2 meV and the conduction edge (at X) by −9, and so the gap by −10. At 300 K these are 0, −49 and −49 meV.", "For comparison, the long-range field of polar phonons alone would bind a hole by 4 meV (α = 0.18, with ⟨√m⟩² = 0.29 electron masses), and an electron by 5 meV (α = 0.18, with ⟨√m⟩² = 0.3 electron masses). That is Fröhlich's αħω, with ε∞ = 18.8, ε₀ = 25.6 and a mean polar phonon of 25 meV. The Born charges and ε∞ are by perturbation theory in our DFT code, with r²SCAN.", "The phonons' mean energy is 19 meV. The atoms' root mean square displacements along one axis at 0 and 300 K are, in pm: Mg 6.4 and 12.3; Pb 3.6 and 10.5.", "The thermal expansion is by the quasi-harmonic approximation to first order, in the learned potential PET-OMAD, on a structure that the potential relaxed and DFT didn't. Put on the ground state's own cell, it changes the volume by +0.74% at 0 K and +2.08% at 300 K. In r²SCAN that moves the gap by −18 and −49 meV, with a slope of −0.147 meV/K near 300 K. A second learned potential, PET-MAD, gives its own expansion, likewise of a structure that it relaxed, by which the gap in r²SCAN moves by −18 and −45 meV, with a slope of −0.132 meV/K. Such potentials' expansions are typically 10 to 20% off measurement.", "In all, the gap lies −28 meV from the static crystal's at 0 K, and −99 meV at 300 K. Near 300 K it changes by −0.348 meV/K: −0.201 by vibrations and −0.147 by expansion. With r²SCAN's static gap of 0.26 eV, that leaves 0.17 eV at 300 K.", "The phonons were calculated in one supercell, of 48 atoms and with one wave vector for its electrons, and interpolated to a mesh of 24×24×24, with a correction for longer polar waves. Halving that mesh moves the shifts at 0 and 300 K by 3 and 3 meV, and the slope by 0.00 meV/K. The gap is narrower than any on which the supercell's one wave vector has been tested, so that may screen the vibrations wrongly. Spin–orbit coupling is left out, which with Pb can change an edge and its shift."], "on_the_method": {"caveats": ["A second learned potential, PET-MAD, gives its own expansion, likewise of a structure that it relaxed, by which the gap in r²SCAN moves by −18 and −45 meV, with a slope of −0.132 meV/K. Such potentials' expansions are typically 10 to 20% off measurement."]}}, "run_times": {"this_calculation": ["Our DFT code, r²SCAN single point, 8 runs (3 atoms, 8×8×8 k-mesh): 3 to 4 s each on 4 vCPUs (Intel Xeon), summing to 31 s.", "Our DFT code, r²SCAN DFPT permittivity and Born charges with their ground state (3 atoms, 8×8×8 k-mesh, 10×10×10 non-uniform k-mesh for the field's response in a reduced basis): 1.8 min on 4 vCPUs (Intel Xeon).", "The learned potential PET-OMAD, relaxation, and quasi-harmonic phonons in supercells (3-atom unit cell): 24 s on 4 vCPUs (AMD EPYC).", "Our DFT code, r²SCAN single point with band energies, 7 runs (3 atoms, 7×7×7 k-mesh, bands at 68 k-points): 5 to 6 s each on 4 vCPUs (Intel Xeon), summing to 41 s.", "The learned potential PET-MAD, relaxation, and quasi-harmonic phonons in supercells (3-atom unit cell): 28 s on 4 vCPUs (AMD EPYC)."]}}